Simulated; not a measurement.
{"formula": "ScVRh4Ga2", "space_group": "P4/mmm", "property": "optical response and colour of a metal", "method": {"name": "r²SCAN", "program": "dft", "known_error": "In our tests on 21 metals, its reflectance near 633 nm missed the measured one by 4 percentage points in the median, but by 19 to 28 in copper, TiN and AuAl₂, and in an earlier test by 38 in VN."}, "notes": ["The spectrum is that of independent particles, without local fields or spin–orbit coupling. The free electrons' damping isn't calculated, but taken as 0.1 eV. The transitions between bands are smeared by 0.1 eV, and their lifetimes, which would smooth peaks and dips, are left out.", "A reflectance is a flat surface's at normal incidence, and the colour is that of its mirror reflection in daylight. They and ε are means over polarisations. The film is free-standing and has that mean ε, and the sunlight is AM1.5G. The sphere is far smaller than the wavelength, and a value for a range is a mean over photon energy. The dip is the lowest clear local minimum from 390 to 750 nm, and its place is only rough.", "These are the figures of the magnetic order that is given, and can change much with that order. The plasma energy and colour can be far off if the moments are false.", "The lowest plasmon is taken as the first energy at which ε₁ rises through zero with an ε₂ under 2, or under 5 if that zero is sharp. The strongest peak of energy loss can lie far higher. Over 8 eV ε₁ often grazes zero, so the plasmon can be many eV wide, and another zero could have counted. Its energy hasn't been tested against measurement.", "The remaining notes are on the crystal's structure and ground state.", "r²SCAN can give a metal moments that are too large, or that the real one lacks, and can choose the wrong order."], "caution": "The crystal's structure or ground state is in some doubt; see the notes after the results.", "values": {"unscreened_plasma_energy_of_free_electrons_eV": 3.01, "least_unscreened_plasma_energy_over_polarisations_eV": 2.93, "polarisation_of_plasmon_and_onset": "none, as they are those of the mean ε", "lowest_plasmon_eV": 14.49, "interband_onset_eV": null, "reflectance_percent": {"450 nm": 43, "550 nm": 48, "633 nm": 52, "650 nm": 52}, "permittivity_at_633_nm": {"ε1": 4.1, "ε2": 22}, "dip_in_reflectance": {"wavelength_nm": 480, "reflectance_percent": 39}, "interband_ε2": {"0.5 eV": 47, "0.75 eV": 32, "1 eV": 28, "1.25 eV": 25, "1.5 eV": 23, "2 eV": 21, "3 eV": 17, "5 eV": 11}, "colour_CIELAB": {"L*": 74, "a*": 5, "b*": 5, "C*": 7}, "sunlight_absorbed_by_an_opaque_piece_percent": 48, "daylight_through_a_10_nm_film_percent": 27, "width_of_hyperbolic_range_eV": 0.0, "absorption_of_a_small_sphere_in_water_um2_per_um3": {"400 to 700 nm": 12, "700 to 1350 nm": 5.0}, "mean_interband_ε2_from_800_to_2500_nm": 29}, "structure": {"cell": {"a": 4.314, "c": 6.12}, "sites": [["Sc", "1a", 0, 0, 0], ["V", "1d", 0.5, 0.5, 0.5], ["Rh", "4i", 0, 0.5, 0.2582], ["Ga", "1b", 0, 0, 0.5], ["Ga", "1c", 0.5, 0.5, 0]], "relaxed_in": "r²SCAN", "starting_structure": "a calculated one from the Open Quantum Materials Database"}, "ground_state": {"method": "r²SCAN", "program": "dft", "energy_above_hull_meV_per_atom": 20, "magnetic_order": "ferromagnetic", "kind_of_order_is_decided_in_this_method": false}, "notes_on_the_results": {"notes": ["The free electrons' plasma energy is 3.01 eV (2.9 across c and 3.2 along c). The mean ε₁ first rises through zero at 0.74 eV, but with an ε₂ of 34 that is too damped to count as a plasmon. The lowest zero that is sharp, or has little loss, is the plasmon at 14.49 eV.", "Up to 8 eV, the mean ε₂ of the transitions between bands has a local peak of 19 at 4.0 eV. It is already over 1 at 0.3 eV, the lowest energy that is looked at, so no onset is given. A clear window, in which it stays under 1 just above the plasmon, is looked for only where the plasmon lies under 5 eV.", "At 633 nm, depending on the polarisation, it reflects 51% across c and 54% along c, a contrast of 3 points.", "Between 0.5 and 5 eV, a small sphere of it in water absorbs with its most prominent peak at 2.40 eV, where its cross-section for each volume is 15 μm² per μm³ and ε is 1.9 + 12i for the polarisation that absorbs most. By 5 eV that cross-section has risen further, to 46. The sphere's plasmon needs ε₁ near −3.5 and a small ε₂.", "From 4.03 eV to 4.13 eV, ε₁ is negative for one polarisation and positive for another, and that is the widest of several such stretches. But to count as hyperbolic it has to be larger in size than ε₂ in both, and no such range is 0.05 eV wide. Within that stretch it comes nearest at 4.09 eV, where ε is 0.77 + 19i across c and −0.86 + 18i along c.", "The remaining notes are on the crystal's structure and ground state.", "Started from a learned potential's guess instead, DFT relaxes the crystal into another form, with space group P4/mmm and 14.26 Å³ per atom, which is 6 meV per atom lower, and which the energy above the hull doesn't count."]}, "run_times": {"this_property": ["r²SCAN single point with independent-particle optics (8 atoms, 864 k-points, 128 bands, k·p interpolation between the k-points, spin-polarised): 2.9 min on 4 vCPUs (AMD EPYC)."]}}